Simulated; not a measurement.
{"formula": "AuGeF6", "space_group": "P-1", "property": "relaxed structure and formation energy", "method": {"name": "r²SCAN+rVV10", "program": "dft", "known_error": "On layered crystals in our tests, it missed measured formation enthalpies by 0.08 eV per atom and volumes by 1.9% on average; but in 131 F-rich crystals, r²SCAN+rVV10, mostly without a U, made every volume smaller than the measured one, by 6% on average. Its competing phases and elements may have used one too. Put on one zero, their energies agreed within 0.13 meV per atom in nine of ten, but about one magnetic run in fifty ended in another state."}, "notes": ["A learned potential took the relaxation's first steps, and DFT finished it. No distortion of lower symmetry was looked for, except any that an order of spins or orbitals brings, so the crystal may be unstable against one.", "The values with spin–orbit coupling rest on a further run, with no atom moved and the spins started along c. All the others leave it out.", "The hull is built from a list of measured and predicted phases of these elements, in the same method. Most of those were relaxed by a learned potential and then loosely by DFT, which in a few left the potential's cell as it was.", "In our tests the cohesive energies of 22 transition metals missed by 0.4 eV per atom on average, and a compound carries its elements' errors in proportion.", "A label such as F1 counts that element's sites, in the structure's order.", "The formation energy is relative to fcc Au, diamond Ge and F₂ molecules.", "Our list of phases has no other structure of this formula, so none was compared.", "Its gap is called direct or indirect in the zone of the magnetic cell, which is twice as large as the crystal's primitive cell and folds its bands.", "Without a U, the gap in r²SCAN+rVV10 of a compound with moments on an open d shell can be several times too narrow.", "With spin–orbit coupling a gap in r²SCAN+rVV10 is usually too narrow, so it needn't be nearer the real one than the gap without.", "r²SCAN+rVV10 can choose the wrong magnetic order, or give one to a crystal that really has none."], "structure": {"cell": {"a": 4.89, "b": 5.039, "c": 5.246, "alpha": 112.45, "beta": 91.29, "gamma": 117.49}, "sites": [["Au", "1a", 0, 0, 0], ["Ge", "1f", 0.5, 0, 0.5], ["F", "2i", 0.1396, 0.6318, 0.3044], ["F", "2i", 0.2952, 0.1719, 0.7411], ["F", "2i", 0.4416, 0.181, 0.2735]], "relaxed_in": "r²SCAN+rVV10", "before_relaxation": {"source": "a calculated one from the Alexandria database", "space_group": "P-1", "cell": {"a": 5.047, "b": 5.388, "c": 5.446, "alpha": 113.89, "beta": 90.81, "gamma": 117.5}, "sites": [["Au", "1a", 0, 0, 0], ["Ge", "1f", 0.5, 0, 0.5], ["F", "2i", 0.1541, 0.6356, 0.3096], ["F", "2i", 0.2925, 0.156, 0.7465], ["F", "2i", 0.42, 0.1625, 0.2791]]}}, "values": {"formation_energy_eV_per_atom": -2.013, "energy_above_hull_meV_per_atom": 0, "cohesive_energy_eV_per_atom": 3.66, "band_gap_eV": 1.58, "gap_is_direct": false, "least_direct_gap_eV": 1.62, "density_g_per_cm3": 6.2, "volume_Å3_per_atom": 12.85, "magnetic_order": "antiferromagnetic", "kind_of_order_is_decided_in_this_method": true, "net_moment_μB_per_formula_unit": 0.0, "formation_energy_with_spin_orbit_eV_per_atom": -2.013, "band_gap_with_spin_orbit_eV": 1.43, "dimensions_of_bonding": 2, "is_polar": false, "nearest_neighbours_Å": {"Ge–F": 1.75, "Au–F": 2.12}, "neighbours": {"Au": "6 F (2 at 2.12, 2 at 2.14 and 2 at 2.69 Å) [AuF₄ square, angles 84 to 96°; 2 more F at 3.14 Å]", "Ge": "6 F (2 at 1.75 and 4 at 1.84 Å) [GeF₆ octahedron]", "F1": "1 Ge at 1.75 Å and 1 Au at 2.69 Å (Ge–F–Au 132°)", "F2": "1 Ge at 1.84 Å and 1 Au at 2.12 Å (Ge–F–Au 132°)", "F3": "1 Ge at 1.84 Å and 1 Au at 2.14 Å (Ge–F–Au 126°)"}, "shortest_distances_of_other_pairs_Å": {"Au–Ge": 3.55}, "lowest_mixture_of_other_formulas": [{"formula": "GeF4", "space_group": "Cmce", "share_of_atoms": 0.625, "formation_energy_eV_per_atom": -2.577, "structure_is_from": "our own calculations"}, {"formula": "Au3F8", "space_group": "P2_1/c", "share_of_atoms": 0.344, "formation_energy_eV_per_atom": -1.137, "structure_is_from": "the Materials Project"}, {"formula": "Au", "share_of_atoms": 0.031}], "energy_above_that_mixture_meV_per_atom": -12}, "notes_on_the_results": {"notes": ["Through its 6 F, Au shares corners with 6 Ge. Through its 6 F, Ge shares corners with 6 Au.", "The strongest bonds, judged by their lengths, form layers, and the shortest contact between those is Au–F at 2.69 Å.", "The GeF₄ in the mixture lies 25 meV per atom below a measured form, which is in space group I-43m (COD 1530188).", "The relaxed crystal is itself among the listed phases, one from Alexandria."]}, "run_times": {"relaxation_and_ground_state": ["The learned potential PET-MAD, first guess at the structure, which DFT may not use (8 atoms): 14 s on 4 vCPUs (AMD EPYC).", "r²SCAN+rVV10 single point, 5 runs (8 atoms): from 7 s (100 k-points, light settings) to 13 s (96 k-points, spin-polarised) on 4 vCPUs (AMD EPYC), summing to 50 s.", "r²SCAN+rVV10 single point, 7 runs (16 atoms, spin-polarised, light settings): from 4 s to 9 s (both of those: 48 k-points) on 16 vCPUs (AMD EPYC), summing to 50 s.", "r²SCAN+rVV10 relaxation, 4 runs (spin-polarised): from 10 s (8 atoms, 392 k-points, 2 steps) to 26 s (16 atoms, 216 k-points, 5 steps) on 16 vCPUs (AMD EPYC), summing to 73 s.", "r²SCAN+rVV10 single point with band energies, 3 runs (16 atoms, spin-polarised): from 8 s (32 k-points, bands at 13 k-points) to 34 s (216 k-points, bands at 178 k-points) on 16 vCPUs (AMD EPYC), summing to 72 s.", "r²SCAN+rVV10+SOC single point with band energies, 2 runs (16 atoms, 32 k-points): 61 s (bands at 13 k-points) and 7.1 min (with a search for the band edges over many further k-points) on 16 vCPUs (AMD EPYC).", "Together these used 3.1 vCPU-hours."]}}